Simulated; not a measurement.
{"material": "P6₃/mmc Ti(10-10) on Pbcn FeAl₃Si₂(100)", "family": "joints between two conductors", "design": {"substrate": "FeAl3Si2", "film": "Ti", "fit": 1}, "method": "One abrupt interface between two stoichiometric slabs in vacuum, at 0 K, with the film strained to the substrate. Indices are on the axes of each space group's standard setting. Each crystal was relaxed beforehand in r²SCAN+rVV10 in VASP. The learned potential PET-MAD ranked its faces and endings, and with D3 chose the arrangement, and but for magnetic metals and some other magnets set the film's thinning and inner displacements and each slab's far face, which DFT holds as they are. r²SCAN+rVV10 in our DFT code (PAW, 480 eV, dipole correction) relaxed up to 6 Å on each side of the interface, and the same atoms of each slab alone, for up to three pairs of endings. The values are those of the pair with the highest work of separation less the cost of its two cuts, which is the potential's less what the bare slabs gain in DFT.", "check_against_measurements": {"summary": "The works were compared with published values for 30 pairs. The 6 pairs of solid elements, whose values rest on estimated surface energies, were 0.27 J/m² off (root mean square), but the 24 of a metal on a carbide, nitride or boride, mostly measured as liquid drops and then raised by 28% (the median by which the solid metals' calculated surface energies exceed their liquids' measured surface tensions), were 1.3 J/m² too high on average, and their differences hardly beat predicting none (1.15 against 1.26 J/m²). The work functions of 41 faces, nearly all of elements, were 0.31 eV off, and 0.11 eV too low on average. Works between other compounds, and the distance, are unchecked. About a fifth of the library was added after this comparison: most of its magnets, ordered alloys and semimetals, every crystal of over 24 atoms, and those with Pr, Nd or a noble gas.", "properties": {"work of separation": {"bar": "missed, with an error in a change of 1.18 J/m², against a bar of 0.45 and 1.44 for predicting no change", "least_change_taken_as_resolved": "1.45 J/m²"}, "contact potential": {"bar": "missed, with an error in a change of 0.41 eV, against a bar of 0.30 and 0.82 for predicting no change", "least_change_taken_as_resolved": "0.45 eV"}}}, "warnings": ["Nothing tests how far the two crystals would react in time, or whether this interface could be grown. Other faces, endings or oxygen contents can give very different values."], "caution": "Some of these results are doubtful; see the notes after them.", "substrate": {"formula": "FeAl3Si2", "space_group": "Pbcn", "lattice_lengths_A": [6.012, 6.014, 9.382], "face": "(100)", "cells_in_the_ending": 1, "outer_planes_before_relaxing": "Al₂Si₂, Fe₂Al₂ at 1.0 Å, Al₂Si₂ at 1.9 Å", "on_the_relaxed_bare_face": "each element's outermost atom lies at a depth of 0.0 Å for Si, 0.0 Å for Al and 1.1 Å for Fe", "bare_work_function_eV": 4.65}, "film": {"formula": "Ti", "space_group": "P6_3/mmc", "lattice_lengths_A": [2.93, 2.93, 4.638], "face": "(10-10)", "cells_in_the_ending": 1, "outer_planes_before_relaxing": "Ti, Ti at 0.8 Å, Ti at 2.5 Å", "note": "The lattice lengths are the unstrained crystal's, and the bare levels the strained film's.", "bare_work_function_eV": 4.04}, "fit": "4 cells of Ti(10-10) on 1 of FeAl₃Si₂(100), with [1-210] along [010], in 56.4 Å² and 88 atoms; the film is strained by +2.6% and +1.1% in the plane and −1.7% along its normal", "values": {"work_of_separation_J_per_m2": 4.06, "shortest_distance_across_A": 2.57, "contact_potential_eV": -0.61}, "standard_errors": {}, "definitions": {"work_of_separation_J_per_m2": "The energy to part the interface into two relaxed slabs, with the film still strained.", "shortest_distance_across_A": "The shortest distance between an atom of the substrate and one of the film.", "contact_potential_eV": "The film's work function less the substrate's, on the bare faces that join."}, "search": ["the learned potential PET-MAD, with D3's dispersion, relaxed 32 placings, and has a work of separation of 4.26 J/m² for this one", "FeAl₃Si₂ ends, before relaxing and in one cell of its face, in Al₂Si₂, Fe₂Al₂ at 1.0 Å, Al₂Si₂ at 1.9 Å", "Ti ends, before relaxing and in one cell of its face, in Ti, Ti at 0.8 Å, Ti at 2.5 Å"], "other_endings": [], "bonding": "shortest distance across 2.57 Å (Ti–Si, the film's atom first); contacts within 1.17 times their covalent radii and 0.7 Å of both atoms' shortest: Ti–Si 21.3 per nm² at 2.57–2.94 Å, Ti–Al 31.9 per nm² at 2.61–3.22 Å, Ti–Fe 7.1 per nm² at 2.99–3.35 Å", "structure": {"cell_A": [[6.014, 0.0, 0.0], [0.0, 9.382, 0.0], [0.0, 0.0, 36.0]], "symbols": "Si Si Al Al Fe Fe Al Al Al Al Si Si Si Si Al Al Fe Fe Al Al Al Al Si Si Si Si Al Al Fe Fe Al Al Al Al Si Si Si Si Al Al Fe Fe Al Al Al Al Si Si Ti Ti Ti Ti Ti Ti Ti Ti Ti Ti Ti Ti Ti Ti Ti Ti Ti Ti Ti Ti Ti Ti Ti Ti Ti Ti Ti Ti Ti Ti Ti Ti Ti Ti Ti Ti Ti Ti Ti Ti", "substrate_atoms": 48, "positions_from_the_learned_potential_A": [[4.84, 6.5, 6.56], [1.17, 1.81, 6.56], [5.2, 3.37, 6.71], [0.82, 8.05, 6.7], [3.13, 2.36, 7.65], [2.88, 7.05, 7.65], [2.97, 4.71, 7.28], [3.04, 0.02, 7.29], [0.75, 5.91, 8.26], [5.26, 1.22, 8.26], [1.11, 3.21, 8.57], [4.9, 7.9, 8.57], [1.92, 7.86, 9.55], [4.09, 3.17, 9.55], [2.27, 1.19, 9.67], [3.74, 5.89, 9.66], [5.9, 7.01, 10.54], [0.11, 2.32, 10.55], [0.0, 9.37, 10.49], [6.0, 4.67, 10.49], [3.78, 8.07, 11.34], [2.23, 3.38, 11.34], [4.06, 1.46, 11.52], [1.95, 6.15, 11.52], [4.97, 6.13, 12.55], [1.02, 1.46, 12.54], [5.21, 3.45, 12.69], [0.79, 8.1, 12.68], [3.06, 2.35, 13.56], [2.94, 7.04, 13.56], [2.94, 4.69, 13.48], [3.03, 9.38, 13.45], [0.79, 5.94, 14.41], [5.19, 1.32, 14.3], [0.97, 3.3, 14.53], [5.0, 7.94, 14.44], [2.03, 7.93, 15.55], [3.96, 3.23, 15.57], [2.03, 1.23, 15.51], [4.01, 5.92, 15.54], [0.05, 7.01, 16.44], [5.95, 2.3, 16.42], [5.75, 9.34, 16.43], [0.4, 4.66, 16.86], [4.11, 7.57, 17.56], [1.96, 2.74, 17.58], [4.14, 1.62, 17.63], [1.94, 6.47, 17.64], [3.96, 6.96, 29.44], [2.46, 9.3, 28.71], [2.47, 6.96, 27.09], [0.96, 9.31, 26.36], [3.98, 6.96, 24.63], [2.48, 9.3, 23.86], [2.4, 6.86, 22.27], [1.14, 9.32, 21.27], [2.88, 7.32, 19.87], [2.03, 9.26, 17.93], [3.96, 2.27, 29.44], [2.46, 4.61, 28.71], [2.47, 2.27, 27.09], [0.96, 4.62, 26.36], [3.98, 2.27, 24.63], [2.48, 4.61, 23.86], [2.4, 2.38, 22.27], [0.79, 4.62, 21.55], [2.96, 1.94, 19.87], [2.01, 4.64, 19.46], [0.96, 6.96, 29.44], [5.47, 9.3, 28.71], [5.47, 6.96, 27.09], [3.97, 9.31, 26.36], [0.97, 6.96, 24.63], [5.48, 9.3, 23.86], [5.37, 7.06, 22.08], [3.89, 9.31, 21.53], [5.94, 6.5, 19.38], [5.33, 9.29, 19.18], [0.96, 2.27, 29.44], [5.47, 4.61, 28.71], [5.47, 2.27, 27.09], [3.97, 4.62, 26.36], [0.97, 2.27, 24.63], [5.48, 4.61, 23.86], [5.36, 2.19, 22.08], [4.14, 4.61, 21.16], [5.91, 2.69, 19.38], [4.0, 4.57, 17.88]], "relaxed_positions_A": [[4.84, 6.5, 6.56], [1.17, 1.81, 6.56], [5.2, 3.37, 6.71], [0.82, 8.05, 6.7], [3.13, 2.36, 7.65], [2.88, 7.05, 7.65], [2.97, 4.71, 7.28], [3.04, 0.02, 7.29], [0.75, 5.91, 8.26], [5.26, 1.22, 8.26], [1.11, 3.21, 8.57], [4.9, 7.9, 8.57], [1.92, 7.86, 9.55], [4.09, 3.17, 9.55], [2.27, 1.19, 9.67], [3.74, 5.89, 9.66], [5.9, 7.01, 10.54], [0.11, 2.32, 10.55], [0.0, 9.37, 10.49], [6.0, 4.67, 10.49], [3.78, 8.07, 11.34], [2.23, 3.38, 11.34], [4.06, 1.46, 11.52], [1.95, 6.15, 11.52], [4.98, 6.1, 12.56], [1.02, 1.45, 12.57], [5.21, 3.44, 12.69], [0.79, 8.1, 12.69], [3.04, 2.36, 13.6], [2.96, 7.05, 13.59], [2.95, 4.7, 13.5], [3.02, 9.39, 13.48], [0.8, 5.97, 14.45], [5.19, 1.34, 14.36], [0.95, 3.31, 14.57], [5.04, 7.96, 14.47], [2.04, 7.96, 15.6], [3.95, 3.22, 15.63], [2.02, 1.24, 15.55], [3.99, 5.96, 15.57], [0.06, 7.02, 16.51], [5.95, 2.32, 16.5], [5.71, 9.35, 16.49], [0.41, 4.67, 16.9], [4.13, 7.55, 17.66], [1.96, 2.76, 17.63], [4.15, 1.66, 17.72], [1.95, 6.47, 17.69], [3.9, 6.98, 29.59], [2.4, 9.33, 28.85], [2.41, 6.98, 27.24], [0.9, 9.33, 26.5], [3.92, 6.98, 24.78], [2.42, 9.32, 24.0], [2.42, 6.89, 22.37], [1.16, 9.33, 21.38], [2.82, 7.36, 19.94], [2.07, 9.26, 17.97], [3.9, 2.29, 29.59], [2.4, 4.63, 28.85], [2.41, 2.29, 27.24], [0.9, 4.64, 26.5], [3.92, 2.29, 24.78], [2.42, 4.63, 24.0], [2.42, 2.38, 22.36], [0.77, 4.64, 21.64], [2.89, 1.92, 19.94], [2.13, 4.65, 19.54], [0.9, 6.98, 29.59], [5.41, 9.33, 28.85], [5.42, 6.98, 27.24], [3.91, 9.33, 26.5], [0.91, 6.98, 24.78], [5.42, 9.32, 24.0], [5.43, 7.08, 22.21], [3.87, 9.32, 21.6], [5.95, 6.46, 19.47], [5.38, 9.32, 19.22], [0.9, 2.29, 29.59], [5.41, 4.63, 28.85], [5.42, 2.29, 27.24], [3.91, 4.64, 26.5], [0.91, 2.29, 24.78], [5.42, 4.63, 24.0], [5.43, 2.2, 22.2], [4.14, 4.63, 21.36], [5.88, 2.78, 19.46], [4.0, 4.59, 17.87]], "largest_force_eV_per_A": 0.048}, "notes_on_the_results": {"warnings": ["The joined cell has rearranged, moving an atom of Ti in Ti by 1.8 Å, and another search could end elsewhere."]}, "run_times": ["structure search with the learned potential PET-MAD and D3 (88 atoms): 190 s on 16 vCPUs (AMD EPYC).", "r²SCAN+rVV10 relaxation of a slab in our DFT code, 3 runs (40 to 88 atoms): 57 to 460 s each on 16 vCPUs (AMD EPYC, Intel Xeon).", "r²SCAN+rVV10 single point of a slab in our DFT code, 3 runs (40 to 88 atoms): 34 to 211 s each on 16 vCPUs (AMD EPYC, Intel Xeon)."]}